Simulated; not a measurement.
{"formula": "ZrIr5P", "space_group": "P4/mmm", "property": "optical response and colour of a metal", "method": {"name": "r²SCAN", "program": "dft", "known_error": "In our tests on 21 metals, its reflectance near 633 nm missed the measured one by 4 percentage points in the median, but by 19 to 28 in copper, TiN and AuAl₂, and in an earlier test by 38 in VN."}, "notes": ["The spectrum is that of independent particles, without local fields or spin–orbit coupling. The free electrons' damping isn't calculated, but taken as 0.1 eV. The transitions between bands are smeared by 0.1 eV, and their lifetimes, which would smooth peaks and dips, are left out.", "A reflectance is a flat surface's at normal incidence, and the colour is that of its mirror reflection in daylight. They and ε are means over polarisations. The film is free-standing and has that mean ε, and the sunlight is AM1.5G. The sphere is far smaller than the wavelength, and a value for a range is a mean over photon energy. The dip is the lowest clear local minimum from 390 to 750 nm, and its place is only rough.", "The lowest plasmon is taken as the first energy at which ε₁ rises through zero with an ε₂ under 2, or under 5 if that zero is sharp."], "structure": {"cell": {"a": 3.955, "c": 6.723}, "sites": [["Zr", "1a", 0, 0, 0], ["Ir", "1c", 0.5, 0.5, 0], ["Ir", "4i", 0, 0.5, 0.2948], ["P", "1d", 0.5, 0.5, 0.5]], "relaxed_in": "r²SCAN", "starting_structure": "a calculated one from the Alexandria database"}, "values": {"unscreened_plasma_energy_of_free_electrons_eV": 5.02, "least_unscreened_plasma_energy_over_polarisations_eV": 4.74, "polarisation_of_plasmon_and_onset": "none, as they are those of the mean ε", "lowest_plasmon_eV": null, "interband_onset_eV": null, "reflectance_percent": {"450 nm": 53, "550 nm": 45, "633 nm": 48, "650 nm": 49}, "permittivity_at_633_nm": {"ε1": 3.9, "ε2": 18}, "dip_in_reflectance": {"wavelength_nm": 570, "reflectance_percent": 44}, "interband_ε2": {"0.5 eV": 52, "0.75 eV": 58, "1 eV": 40, "1.25 eV": 27, "1.5 eV": 26, "2 eV": 17, "3 eV": 24, "5 eV": 13}, "colour_CIELAB": {"L*": 74, "a*": 3, "b*": -7, "C*": 7}, "sunlight_absorbed_by_an_opaque_piece_percent": 42, "daylight_through_a_10_nm_film_percent": 25, "width_of_hyperbolic_range_eV": 0.0, "absorption_of_a_small_sphere_in_water_um2_per_um3": {"400 to 700 nm": 9.9, "700 to 1350 nm": 4.9}, "mean_interband_ε2_from_800_to_2500_nm": 41}, "ground_state": {"method": "r²SCAN", "program": "dft", "energy_above_hull_meV_per_atom": 1, "magnetic_order": "none"}, "notes_on_the_results": {"notes": ["The free electrons' plasma energy is 5.02 eV (5.2 across c and 4.7 along c). The mean ε₁ first rises through zero at 1.75 eV, but with an ε₂ of 19 that is too damped to count as a plasmon. The mean ε has no plasmon up to 24 eV.", "Up to 8 eV, the mean ε₂ of the transitions between bands has a local peak of 26 at 2.9 eV. It is already over 1 at 0.3 eV, the lowest energy that is looked at, so no onset is given.", "At 633 nm, by axis, ε is 5.0 + 22i across c and 1.8 + 11i along c. Depending on the polarisation, it reflects 52% across c and 41% along c, a contrast of 12 points by the unrounded values.", "Between 0.5 and 5 eV, a small sphere of it in water absorbs with its most prominent peak at 1.82 eV, where its cross-section for each volume is 11 μm² per μm³ and ε is −2.5 + 10i for the polarisation that absorbs most. By 5 eV that cross-section has risen further, to 40. The sphere's plasmon needs ε₁ near −3.5 and a small ε₂.", "From 1.12 eV to 1.89 eV, ε₁ is negative for one polarisation and positive for another, and that is the widest of several such stretches. But to count as hyperbolic it has to be larger in size than ε₂ in both, and no such range is 0.05 eV wide. Within that stretch it comes nearest at 1.28 eV, where ε is 8.2 + 28i across c and −29 + 28i along c."]}, "run_times": {"this_property": ["r²SCAN single point with independent-particle optics (7 atoms, 576 k-points, 115 bands, k·p interpolation between the k-points): 77 s on 4 vCPUs (AMD EPYC)."]}}